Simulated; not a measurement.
{"formula": "CaLa2N", "space_group": "R-3m", "property": "orbital make-up of the electronic states", "method": {"name": "r²SCAN+rVV10, with Löwdin's projections of the states", "program": "our DFT code", "known_error": "In our tests on 61 crystals, our DFT code and VASP agreed within 0.05 eV on a centre and 1 point on a share nine times in ten, but another choice of orbitals often changes a share by 10 to 60% of itself, and typically moves a centre by 0.1 eV, or by 0.3 for an early metal's d and 0.7 for a metal's p."}, "notes": ["Our DFT code projects the states on free atoms' orbitals, made orthogonal by Löwdin's method, and our own script averages over energy, so counts and shares are approximate.", "A shell's centre is the mean energy of the middle 80% of its filled states, over all its element's atoms, and its marks are the means around their 10% and 90% points. Its count includes its share of the bonds, so a formally empty shell has one too.", "What a shell has below the lowest energy that is counted, as in the 2s bands of N, O and F, is left out, so its count can be short.", "Energies are from the Fermi level, and states are counted down to −12 eV. A shell may have gaps between its marks, so its centre is a mean and needn't be a level. Weight in a distant band can pull a mark far out, and the centre too.", "Densities of states are of both spins, and are converged to about 5%, except beside narrow peaks and in dips. Those at the Fermi level are averaged over about 0.1 eV, so beside a steep edge they take in its tail.", "The rest of the states lies in shells that aren't named, such as most elements' outer s, or in no orbital, as between the atoms. Most metals' empty p shells aren't projected on, so their neighbours' counts and shares take in part of that weight.", "The empty d shell of Ca is projected on for the shares, and not for the counts.", "The d shells of Ca and La are wide enough to take in part of the neighbours' states, so their weight in the filled states and at the Fermi level can be too high.", "The f shell of La is empty in the free atom, so its count is mixed in from other states, and its weight in the filled states and at the Fermi level depends much on the projection.", "The remaining notes are on the crystal's structure and ground state.", "r²SCAN+rVV10 can give a metal moments that are too large, or that the real one lacks, and can choose the wrong order."], "caution": "The crystal's structure or ground state is in some doubt; see the notes after the results.", "structure": {"cell": {"a": 3.782, "c": 29.115}, "sites": [["Ca", "3a", 0, 0, 0], ["La", "6c", 0, 0, 0.2146], ["N", "3b", 0, 0, 0.5]], "relaxed_in": "r²SCAN+rVV10", "starting_structure": "a calculated one from the Alexandria database"}, "values": {"filled_shells": {"La 5d": {"electrons_per_atom": 1.9, "centre_eV": -1.75, "lower_mark_eV": -3.6, "upper_mark_eV": -0.2}, "La 4f": {"electrons_per_atom": 0.2, "centre_eV": -2.02, "lower_mark_eV": -3.6, "upper_mark_eV": -0.2}, "N 2p": {"electrons_per_atom": 3.9, "centre_eV": -3.23, "lower_mark_eV": -3.7, "upper_mark_eV": -2.5}}, "states_at_the_fermi_level_per_eV_per_atom": 0.81, "mean_states_per_eV_per_atom_in_ranges_from_the_fermi_level": {"−1.5 to 0 eV": 0.67, "−0.3 to 0 eV": 0.74, "0 to 0.3 eV": 0.77, "0 to 1.5 eV": 1.01}, "shares_at_the_fermi_level_percent": {"La 5d": 46, "Ca 3d": 22, "La 4f": 6, "N 2p": 6, "the rest": 21}, "states_at_the_fermi_level_per_eV_per_atom_of_its_element": {"Ca 3d": 0.7, "La 5d": 0.75, "La 4f": 0.094, "N 2p": 0.18}}, "ground_state": {"method": "r²SCAN+rVV10", "program": "our DFT code", "energy_above_hull_meV_per_atom": 46, "magnetic_order": "antiferromagnetic"}, "notes_on_the_results": {"notes": ["Within 1.5 eV of the Fermi level the density of states, per eV and atom and averaged over about 0.1 eV, is highest (1.64) at the upper end of that range. Within 1.5 eV of the Fermi level it is lowest (0.22) at the lower end of that range.", "The remaining notes are on the crystal's structure and ground state.", "Another structure of this formula, one from Alexandria in space group P-3m1, lies 6 meV per atom below the crystal."]}, "run_times": {"this_property": ["Our DFT code, r²SCAN+rVV10 single point with density of states, 4 runs (8 atoms, 11×11×11 k-mesh, 20×20×20 k-mesh for the density of states, spin-polarised): 2.8 to 6.5 min each on 16 vCPUs, summing to 20 min.", "Of these, the runs added for the analysis of the shells (methods run: r²SCAN+rVV10) used 2.3 vCPU-hours.", "Of these, the runs added for the analysis of the Fermi level (methods run: r²SCAN+rVV10) used 3.0 vCPU-hours.", "A calculation may also rest on runs that weren't added for it."]}}